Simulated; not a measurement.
{"formula": "Cu2GaS3", "space_group": "Cc", "property": "Bader charges", "method": {"name": "r²SCAN, with Bader's analysis of the density", "program": "our DFT code", "known_error": "In our tests on over 100 crystals, our DFT code's and VASP's mean charges of an element differed by 0.01 e in the median, and by about 0.3 e at most, in perchlorates, where our DFT code's match a calculation with all the electrons."}, "notes": ["Sites are numbered by element in the order of the structure's list, and are given only where an element's atoms differ by 0.05 e or more.", "A Bader charge is not an oxidation state: in a salt it's usually smaller, and in an alloy it also counts how the atoms share the space.", "Our own script averages the atoms' charges, and gives any maximum of the density on a bond between two like atoms of a non-metal or metalloid to those atoms.", "Electrons between the atoms, as in an electride, count as an atom's unless the density has a maximum there."], "structure": {"cell": {"a": 6.464, "b": 11.183, "c": 6.404, "beta": 109.46}, "sites": [["Cu", "4a", 0, 0.0832, 0], ["Cu", "4a", 0.0108, 0.2489, 0.5015], ["Ga", "4a", 0.0152, 0.4138, 0.0103], ["S", "4a", 0.3803, 0.0837, 0.127], ["S", "4a", 0.3818, 0.2517, 0.6279], ["S", "4a", 0.3872, 0.416, 0.1275]], "relaxed_in": "r²SCAN", "starting_structure": "a calculated one from the Alexandria database"}, "values": {"mean_charges_e": {"Cu": 0.61, "Ga": 1.29, "S": -0.84}, "charges_of_unlike_sites_e": {"S1": -0.88, "S2": -0.81, "S3": -0.81}, "mean_basin_volumes_Å3": {"Cu": 13.2, "Ga": 12.5, "S": 23.4}}, "ground_state": {"method": "r²SCAN", "program": "our DFT code", "energy_above_hull_meV_per_atom": 0, "magnetic_order": "none"}, "run_times": {"this_property": ["Our DFT code, r²SCAN single point with Bader charges (12 atoms, 8×8×8 k-mesh): 37 s on 16 vCPUs (AMD EPYC)."]}}